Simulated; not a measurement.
{"subject": "Diffusion of one Cu adatom on Co(0001) with Ir in a quarter of its top layer", "series": ["Adatoms on Co(0001) with Ir in a quarter of its top layer, in which the adatom changes", "Cu adatoms on Co(0001), with a solute in a quarter of its top layer, in which the solute changes"], "substrate": "The cell has Co₆₀Ir₄ and one adatom, in 10.06 × 10.06 Å at 60°, and is 22.0 Å high. It was cut from the hcp crystal (a = 2.516 Å in RPBE, and r²SCAN+rVV10's c/a of 1.626), with close-packed rows along x, and its lowest 32 atoms are held. The added element's arrangement is a chosen model, p(2×2), and wasn't compared with others, such as mixed, clustered or misfitted ones. In RPBE the slab's moments of over 0.3 μB are all parallel. The clean slab was relaxed in each semilocal method, also from one random shake, which found nothing lower by over 0.02 eV. No other reconstruction was tried, whatever the real face does.", "method": {"RPBE": "Plane-wave PAW in the DFT code, with a cutoff of 420 eV (the middle of a smooth one), 3 × 3 k-points centred on Γ, Gaussian smearing of 0.15 eV extrapolated to zero, and a dipole correction. Spin is collinear, with a free moment. Each site and saddle is converged to 0.03 eV/Å on DFT's own forces, and each saddle's DFT curvature along its path is negative or nearly zero, unless a doubt says otherwise. Forces had an SCF tolerance of 1e-6 eV an atom, which is looser than the default. Each energy had the default, and the program's search for lower electronic states. In a magnetic slab that search keeps the order of the slab's moments.", "r²SCAN+rVV10": "Converged in the same way at its own lattice constant (-2.1%), with a cutoff of 570 eV. Its points began at RPBE's, and it had no search of its own for other sites or paths.", "search": "The learned potential PET-OMat-S v1.0.0, corrected to this case's 16 RPBE points, proposed the structures. From 10 unlike places it found 4 sites and traced 4 paths between sites, and 6 exchanges with one surface atom, of which DFT followed the lowest if it came within about 0.6 eV of the hops. Every energy here is DFT's, but which sites a saddle joins, and the stability of each point in other directions, rest on that corrected potential. An exchange that DFT didn't follow can still end far below the adatom's lowest site.", "left_out": "The energies have no zero-point or thermal part, and no spin–orbit coupling. The cell is neutral, and the surface has no defects but those named."}, "known_errors": ["No measurement on a strained, capped, alloyed or partly covered metal was compared. Against 87 measured barriers on flat faces, mostly of metals, r²SCAN+rVV10's median error is 26% (0.08 eV), more often too high than too low, which misses our mark of 20%. Between cases that share an adatom or a substrate and differ by over 0.1 eV, it has the right order in 169 of 186 pairs, with a mean error of 47% of the mean difference. The measurements have errors too, and those of different laboratories sometimes differ severalfold. On the 67 that all three have, the median errors are 25% in r²SCAN+rVV10, 26% in PBEsol and 19% in RPBE.", "Against 26 measured adsorption energies of metal atoms, nearly all on metals, r²SCAN+rVV10's median error is 26% (0.53 eV; always guessing the measured median gives 15%), and it binds too strongly in 21. That misses our mark of 10%.", "A harder search from other starts, begun on another potential, was made for 24 random cases of this sort. It changed none of 31 barriers by over 0.03 eV, and 2 more had a value in only one of the searches. Rearranged structures are only met by chance, and it met one over 0.1 eV below the usual search's lowest in 1 of those cases. In one its lowest site was 1.6 eV (20%) higher.", "In 15 random cases on flat metals, two more layers with a finer k-mesh and more vacuum changed barriers by a mean of 0.01 eV (2% of their mean size) and at most 0.03 eV, and adsorption energies by a mean of 0.04 eV (1% or less of their mean size) and at most 0.14 eV. In 1 case the larger cell gave no barrier. In one more the two cells' lowest sites were unlike structures, 2.8 eV apart.", "In 11 random cases on flat metals, a wider cell changed barriers by a mean of 0.01 eV (3% of their mean size) and at most 0.07 eV, and adsorption energies by a mean of 0.04 eV (1% of their mean size) and at most 0.11 eV. In one more the two cells' lowest sites were unlike structures, 1.1 eV apart."], "meanings": "An adsorption energy is from the clean slab and the free atom, and is negative where the atom binds. A barrier for hopping is the highest saddle on the lowest route that was found from the adatom's lowest site to a copy of it, less that site's energy. A structure counts as rearranged, and not as a site, if an atom of the slab has left its place, or if the adatom lies over 2 Å below where it would touch the slab from above (by covalent radii).", "energies_eV": {"barrier for hopping, in the easiest direction": {"RPBE": 0.082, "r²SCAN+rVV10": 0.111}, "adsorption energy": {"RPBE": -2.517, "r²SCAN+rVV10": -3.357}}, "rates_per_second": {"about": "At 25, 100, 250 and 400 °C, for crossing one copy of that saddle from the site that its barrier counts from, by transition-state theory with no tunnelling or recrossing. Every method takes RPBE's prefactors, which treat the adatom alone, on a held slab, as a quantum harmonic oscillator. The prefactors haven't been checked against measurements, and an error of 0.1 eV in a barrier changes a rate 49-fold at 25 °C and 5.6-fold at 400 °C.", "hopping, in the easiest direction": {"prefactor": "1.6e12, 1.6e12, 1.6e12, 1.6e12 (from vibrations of 2.1, 2.2 and 5.5 THz at the site, and 2.8 and 5.6 THz across the saddle)", "RPBE": "6.7e10, 1.3e11, 2.7e11, 4.0e11", "r²SCAN+rVV10": "2.2e10, 5.2e10, 1.4e11, 2.4e11"}}, "routes_in_RPBE": {"barrier for hopping, in the easiest direction": "Routes of this height span the whole plane. On the corrected potential one of them has 4 moves, of 1.7, 1.2, 1.2 and 1.7 Å, and advances by (5.0, 0.0) Å."}, "sites_and_saddles_in_RPBE": {"lowest site": {"place": "0.2 Å from an hcp hollow (above an atom of the second layer)", "nearest_neighbours_A": "2 Co at 2.46, 1 Ir at 2.52", "height_over_the_clean_slab's_outermost_atom_A": 1.96, "most_displaced_atom_of_the_slab": "Ir, by 0.06 Å", "adatom's_Bader_charge_e": 0.12, "adatom's_Hirshfeld_moment_muB_along_the_top_layer's": 0.1, "change_in_the_work_function_eV": -0.49, "atoms_around_the_adatom_A": "Cu 0.00 0.00 0.00; Co -1.11 -0.83 -2.03; Co 0.16 1.38 -2.03; Ir 1.43 -0.83 -1.90; Co -2.34 1.35 -2.00; Co 0.16 -3.00 -2.02; Co 2.68 1.36 -2.02; Co 0.16 -0.09 -4.02; Ir -3.62 -0.82 -1.96; Ir -1.10 3.54 -1.96"}, "saddle of the hop": {"energy_over_the_lowest_site_eV": 0.082, "place": "a bridge", "nearest_neighbours_A": "1 Co at 2.39, 1 Ir at 2.47", "height_over_the_clean_slab's_outermost_atom_A": 2.01, "most_displaced_atom_of_the_slab": "Co, by 0.05 Å", "adatom's_Bader_charge_e": 0.13, "adatom's_Hirshfeld_moment_muB_along_the_top_layer's": 0.08, "change_in_the_work_function_eV": -0.51, "adatom's_rough_share_of_the_motion_along_the_path": 0.99, "atoms_around_the_adatom_A": "Cu 0.00 0.00 0.00; Co -0.58 0.95 -2.12; Ir 0.71 -1.28 -1.99; Co 1.94 0.93 -2.04; Co -1.81 -1.24 -2.04; Co 0.69 3.11 -2.08; Co -3.08 0.93 -2.08; Co 3.22 -1.25 -2.09; Co -0.56 -3.44 -2.09; Ir -1.82 3.11 -2.02; Co -0.57 -0.53 -4.09"}, "other site 1": {"energy_over_the_lowest_site_eV": 0.009, "place": "0.2 Å from an fcc hollow (above no atom of the second layer)", "nearest_neighbours_A": "2 Co at 2.45, 1 Ir at 2.54", "height_over_the_clean_slab's_outermost_atom_A": 1.95, "most_displaced_atom_of_the_slab": "Ir, by 0.06 Å", "adatom's_Bader_charge_e": 0.12, "adatom's_Hirshfeld_moment_muB_along_the_top_layer's": 0.07, "change_in_the_work_function_eV": -0.49, "atoms_around_the_adatom_A": "Cu 0.00 0.00 0.00; Co -1.09 0.85 -2.03; Co 0.20 -1.37 -2.03; Ir 1.46 0.84 -1.90; Co -2.32 -1.34 -2.00; Co 0.19 3.01 -2.02; Co 2.70 -1.35 -2.02; Ir -3.59 0.84 -1.96; Ir -1.07 -3.53 -1.96; Co -1.07 -0.62 -4.01"}, "other site 2": {"energy_over_the_lowest_site_eV": 0.062, "place": "an hcp hollow (above an atom of the second layer)", "nearest_neighbours_A": "3 Co at 2.43", "height_over_the_clean_slab's_outermost_atom_A": 1.84, "most_displaced_atom_of_the_slab": "Co, by 0.03 Å", "adatom's_Bader_charge_e": 0.09, "adatom's_Hirshfeld_moment_muB_along_the_top_layer's": 0.07, "change_in_the_work_function_eV": -0.46, "atoms_around_the_adatom_A": "Cu 0.00 0.00 0.00; Co -1.28 -0.74 -1.93; Co 1.29 -0.74 -1.93; Co 0.00 1.48 -1.93; Ir 0.00 -2.90 -1.82; Ir -2.51 1.45 -1.82; Ir 2.52 1.45 -1.82; Co 0.00 0.00 -3.91"}}, "clean_surface": {"work_function_eV": {"RPBE": 4.95, "r²SCAN+rVV10": 5.29}, "top_layer's_d_band_centre_from_the_Fermi_level_eV": {"RPBE": {"Co": -1.43, "Ir": -2.1}}, "largest_Hirshfeld_moment_of_an_atom_muB": {"RPBE": 1.79, "r²SCAN+rVV10": 1.85}}, "free_atom": {"moment_muB": {"RPBE": 1.0, "r²SCAN+rVV10": 1.0}}, "run_times": ["r²SCAN+rVV10 relaxation of a bulk metal in the DFT code (2 atoms): 14 s on 8 vCPUs (AMD EPYC).", "r²SCAN+rVV10 relaxation of a clean slab (64 atoms): 381 s on 16 vCPUs (AMD EPYC).", "RPBE relaxation of a bulk metal in the DFT code (2 atoms): 13 s on 8 vCPUs (AMD EPYC).", "RPBE relaxation of a clean slab, 2 runs (64 atoms): 60 to 320 s each on 16 vCPUs (AMD EPYC 9755, Intel Xeon 6975P-C).", "search for sites and paths on the learned potential PET-OMat-S v1.0.0 (65 atoms): 204 s on 8 vCPUs (AMD EPYC).", "RPBE single points that steer the search in the DFT code, 4 runs (65 atoms): 69 to 235 s each on 16 vCPUs (AMD EPYC, Intel Xeon, Intel Xeon 6975P-C).", "search for sites and paths on the learned potential PET-OMat-S v1.0.0, corrected to the DFT points so far, 3 runs (65 atoms): 97 to 302 s each on 8 vCPUs (AMD EPYC).", "RPBE points that settle a minimum, and its search for lower states, in the DFT code, 3 runs (65 atoms): 193 to 536 s each on 16 vCPUs (AMD EPYC, AMD EPYC 9755, Intel Xeon).", "RPBE points that settle a saddle, and its search for lower states, in the DFT code, 2 runs (65 atoms): 276 to 329 s each on 16 vCPUs (AMD EPYC, Intel Xeon).", "RPBE single point of a clean slab, with the search for lower states, in the DFT code (64 atoms): 334 s on 16 vCPUs (AMD EPYC 9755).", "RPBE states of a free atom in the DFT code (1 atoms): 11 s on 8 vCPUs (AMD EPYC).", "RPBE single points for the adatom's vibrations in the DFT code, 2 runs (65 atoms): 213 to 572 s each on 16 vCPUs (AMD EPYC).", "r²SCAN+rVV10 single point of a clean slab, with the search for lower states, in the DFT code (64 atoms): 1,247 s on 16 vCPUs (Intel Xeon).", "r²SCAN+rVV10 states of a free atom in the DFT code (1 atoms): 40 s on 8 vCPUs (AMD EPYC).", "r²SCAN+rVV10 points that settle a minimum, and its search for lower states, in the DFT code, 3 runs (65 atoms): 360 to 996 s each on 16 vCPUs (AMD EPYC, AMD EPYC 9755).", "r²SCAN+rVV10 points that settle a saddle, and its search for lower states, in the DFT code, 2 runs (65 atoms): 468 to 604 s each on 16 vCPUs (AMD EPYC)."]}